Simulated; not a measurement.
{"formula": "NiB2S4O16", "space_group": "C2/c", "property": "refractive index and optical absorption", "method": {"name": "r²SCAN+U by independent particles, moved to HSE06's gap, without excitons, local fields, phonons or spin–orbit coupling", "program": "dft", "known_error": "We have no test on magnets, and in our tests on 54 other crystals with direct gaps over 1.2 eV, it missed the refractive index measured below the gap by 3% on average."}, "notes": ["In a magnet one shift for all transitions is crude, and those within an ion's own shell, which colour many such crystals, are missing.", "The onsets share the error of HSE06's gap. In our tests on 44 magnetic insulators of 3d metals, HSE06 missed the measured gap, mostly an edge of absorption, by 0.7 eV on average, and was usually too wide.", "Coordinates of k are in the reciprocal axes of the conventional cell.", "The remaining notes are on the crystal's structure and ground state.", "In our tests on oxides of divalent Mn or Ni, the gap in r²SCAN with a U was mostly too narrow, by up to 1.8 eV.", "r²SCAN+U can choose the wrong magnetic order, or give one to a crystal that really has none."], "caution": "The crystal's structure or ground state is in some doubt; see the notes after the results.", "values": {"refractive_index_at_long_wavelengths": 1.6, "electronic_permittivity": 2.57, "refractive_index_at_589_nm": 1.61, "refractive_index_at_589_nm_by_polarisation": {"at 24° from c": 1.6, "at 12° from a": 1.61, "along b": 1.63}, "birefringence_at_long_wavelengths": 0.025, "birefringence_at_589_nm": 0.026, "abbe_number": 81, "onset_of_direct_absorption_at_1_per_μm_eV": 5.92, "onset_above_band_gap_eV": 0.21, "onset_of_direct_absorption_at_10_per_μm_eV": 9.73, "direct_absorption_at_589_nm_per_μm": 0, "efficiency_of_an_ideal_solar_cell_0.5_μm_thick_by_direct_absorption_percent": 0.0}, "structure": {"cell": {"a": 17.352, "b": 5.306, "c": 14.43, "beta": 125.8}, "sites": [["Ni", "4e", 0, 0.0917, 0.25], ["B", "8f", 0.2317, 0.2249, 0.1249], ["S", "8f", 0.1308, 0.0733, 0.6685], ["S", "8f", 0.1339, 0.4149, 0.9066], ["O", "8f", 0.0753, 0.289, 0.6092], ["O", "8f", 0.0767, 0.3628, 0.3737], ["O", "8f", 0.0852, 0.1767, 0.8709], ["O", "8f", 0.0938, 0.1043, 0.21], ["O", "8f", 0.15, 0.072, 0.0923], ["O", "8f", 0.1956, 0.447, 0.8641], ["O", "8f", 0.2036, 0.4196, 0.0366], ["O", "8f", 0.2333, 0.1431, 0.7693]], "relaxed_in": "r²SCAN+U (U = 2.4 eV on Ni)", "starting_structure": "a calculated one from the Open Quantum Materials Database"}, "ground_state": {"method": "r²SCAN+U", "program": "dft", "energy_above_hull_meV_per_atom": 0, "magnetic_order": "ferromagnetic", "kind_of_order_is_decided_in_this_method": false}, "notes_on_the_results": {"notes": ["Every transition is moved up by 1.27 eV, which makes the least direct gap 5.71 eV, as in HSE06. That is also its band gap.", "The transition across r²SCAN+U's least direct gap, at the zone-boundary point k = (0.5, 0.5, −0.5), is forbidden or nearly so: its Kane energy 2|p|²/m is under 0.01 eV. No transition at that point up to 3.0 eV higher has a mean Kane energy of 1 eV.", "Some polarisation reaches 1 per μm at 5.90 eV, and at 6.33 eV all of them do, a spread of 0.43 eV. The first polarisation lies at 23° from a and the last at 59° from c, 90° apart. In between, the strongest absorption falls back to 0.42 per μm, at 6.20 eV.", "Up to 13 eV, the mean ε₂, smoothed by 0.1 eV, has peaks of 0.21 at 6.0 eV, 0.28 at 8.1 eV and 4.1 at 11.3 eV.", "The remaining notes are on the crystal's structure and ground state.", "The magnetic order is undecided, since the lowest states are too close to rank with confidence.", "The gap depends on the order: in r²SCAN+U and on the same k-points, another state, with opposed spins and no net moment, has a gap that is 0.12 eV wider."]}, "run_times": {"this_property": ["HSE06 single point with band energies (46 atoms, 16 k-points, bands at 5 k-points, spin-polarised): 1.8 min on 16 vCPUs (AMD EPYC).", "r²SCAN+U single point with independent-particle optics (46 atoms, 120 k-points, 279 bands, k·p interpolation between the k-points, spin-polarised): 3.1 min on 16 vCPUs (AMD EPYC).", "r²SCAN+U single point with independent-particle optics (46 atoms, 120 k-points, 1 k-point for the optics, 84 empty bands, spin-polarised): 2.5 min on 16 vCPUs (AMD EPYC).", "Together these used 2.0 vCPU-hours."]}}